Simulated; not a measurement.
{"formula": "FeSeO4", "space_group": "Pnma", "property": "relaxed structure and formation energy", "method": {"name": "r²SCAN+U (U = 2.5 eV on Fe)", "program": "dft", "known_error": "On oxides and halides with a U in our tests, it missed measured formation enthalpies by 0.03 eV per atom and volumes by 1% on average. Its competing phases and elements may have used any of our builds. Put on one zero, their energies agreed within 0.13 meV per atom in nine of ten, but about one magnetic run in fifty ended in another state."}, "notes": ["A learned potential took the relaxation's first steps, and DFT finished it. No distortion of lower symmetry was looked for, except any that an order of spins or orbitals brings, so the crystal may be unstable against one.", "The hull is built from a list of measured and predicted phases of these elements, in the same method. Most of those were relaxed by a learned potential and then loosely by DFT, which in a few left the potential's cell as it was.", "The energies of the metals with a U, and of O₂, F₂ and Cl₂, each have a shift that is fitted to measured formation enthalpies.", "A label such as O1 counts that element's sites, in the structure's order.", "The formation energy is relative to Fe's fitted energy, trigonal Se and O₂'s fitted energy.", "In our tests on oxides, the gap in r²SCAN with a U missed measured ones by 0.5 eV on average, and was about as often too wide as too narrow.", "r²SCAN+U can choose the wrong magnetic order, or give one to a crystal that really has none."], "caution": "Some of these results are doubtful; see the notes after them.", "structure": {"cell": {"a": 9.181, "b": 6.833, "c": 4.959}, "sites": [["Fe", "4a", 0, 0, 0], ["Se", "4c", 0.1796, 0.25, 0.4762], ["O", "4c", 0.1194, 0.25, 0.7909], ["O", "4c", 0.361, 0.25, 0.4524], ["O", "8d", 0.125, 0.0484, 0.3295]], "relaxed_in": "r²SCAN+U (U = 2.5 eV on Fe)", "before_relaxation": {"source": "a guess, made by putting other elements into another crystal's structure, and relaxing or resizing it with learned potentials", "space_group": "Pnma", "cell": {"a": 9.141, "b": 6.879, "c": 4.956}, "sites": [["Fe", "4a", 0, 0, 0], ["Se", "4c", 0.1811, 0.25, 0.4723], ["O", "4c", 0.1102, 0.25, 0.7834], ["O", "4c", 0.3662, 0.25, 0.4504], ["O", "8d", 0.1281, 0.0477, 0.3228]]}}, "values": {"formation_energy_eV_per_atom": -1.106, "energy_above_hull_meV_per_atom": 76, "band_gap_eV": 2.08, "gap_is_direct": true, "least_direct_gap_eV": 2.08, "density_g_per_cm3": 4.24, "volume_Å3_per_atom": 12.96, "magnetic_order": "antiferromagnetic", "kind_of_order_is_decided_in_this_method": true, "net_moment_μB_per_formula_unit": 0.0, "dimensions_of_bonding": 3, "is_polar": false, "nearest_neighbours_Å": {"Se–O": 1.64, "Fe–O": 2.02}, "neighbours": {"Fe": "6 O (2 at 2.02, 2 at 2.15 and 2 at 2.28 Å) [FeO₆ octahedron, uneven bonds, angles 75 to 105°]", "Se": "4 O (2 at 1.64, 1 at 1.66 and 1 at 1.67 Å) [SeO₄ tetrahedron, angles 106 to 115°]", "O1": "1 Se at 1.66 Å and 2 Fe at 2.28 Å", "O2": "1 Se at 1.67 Å and 2 Fe at 2.15 Å", "O3": "1 Se at 1.64 Å and 1 Fe at 2.02 Å (Se–O–Fe 132°)"}, "shortest_distances_of_other_pairs_Å": {"Fe–Fe": 3.42}, "lowest_mixture_of_other_formulas": [{"formula": "Fe2(SeO4)3", "space_group": "P2_1/c", "share_of_atoms": 0.472, "formation_energy_eV_per_atom": -1.024, "structure_is_from": "the Materials Project"}, {"formula": "Fe2O(SeO3)2", "space_group": "Pccn", "share_of_atoms": 0.458, "formation_energy_eV_per_atom": -1.267, "structure_is_from": "the Materials Project"}, {"formula": "Fe2O3", "space_group": "R-3c", "share_of_atoms": 0.069, "formation_energy_eV_per_atom": -1.703, "structure_is_from": "the Materials Project"}], "energy_above_that_mixture_meV_per_atom": 76}, "notes_on_the_results": {"notes": ["Through its 6 O, Fe shares edges with 2 Fe, and corners with 6 Se. Through its 4 O, Se shares corners with 6 Fe.", "Another structure of this formula, one from the Materials Project in space group Cmcm, is level with the crystal, and its volume is about 3% smaller.", "The relaxed crystal is itself among the listed phases, one built by analogy with a form of MnSeO₄.", "Occupations of the d shells' natural orbitals, out of 1 for each spin, with U = 2.5 eV on Fe: Fe, majority 1.00 × 3, 0.99, 0.98 and minority 0.98, 0.11, 0.07, 0.03 × 2.", "The electrons with a U may settle in several states, and this is the lowest that a search found in this cell.", "The band gap is direct, at Γ."]}, "run_times": {"relaxation_and_ground_state": ["The learned potential PET-OMat, first guess at the structure, which DFT may not use (24 atoms): 13 s on 4 vCPUs (AMD EPYC).", "r²SCAN+U single point, 8 runs (24 atoms): from 13 s (36 k-points, light settings) to 59 s (36 k-points, spin-polarised) on 4 vCPUs (Intel Xeon), summing to 4.2 min.", "r²SCAN+U single point, 16 runs (spin-polarised): from 8 s (24 atoms, 36 k-points, light settings) to 37 s (24 atoms, 120 k-points) on 16 vCPUs, summing to 5.7 min.", "r²SCAN+U search for the lowest filling of the orbitals, 2 runs (24 atoms, 12 k-points, spin-polarised, light settings): 41 s to 2.5 min each on 4 vCPUs (Intel Xeon).", "r²SCAN+U relaxation (24 atoms, 36 k-points, spin-polarised, 7 steps): 23 s on 16 vCPUs (Intel Xeon).", "r²SCAN+U single point with band energies, 2 runs (24 atoms, 120 k-points, spin-polarised): 16 s (bands at 5 k-points) and 51 s (bands at 82 k-points) on 16 vCPUs.", "Together these used 2.4 vCPU-hours."]}}